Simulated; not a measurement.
{"formula": "Ag10Si4O13", "space_group": "P-1", "property": "doping limits", "method": {"name": "r²SCAN supercells of the charged native defects, at one k-point, corrected for their size, and set against HSE06's band edges", "program": "VASP 6.6.1, with our DFT code for the band edges and the permittivity, and pydefect 0.10.1 for the correction", "known_error": "Where two crystals' limits differed by 0.75 eV or more, the one with the lower value had reached the higher measured carrier density in 26 of 26 p-type pairs, mostly against three oxides, and 36 of 47 n-type ones, and in wide gaps the limits can be too hopeful by 0.7 eV or more."}, "notes": ["A limit is the Fermi level at which the first of these native defects costs nothing, and says nothing of whether a dopant dissolves or is shallow.", "The remaining notes are on the crystal's structure and ground state.", "r²SCAN puts Cu's and Ag's filled d levels too high, so such a compound's gap is typically 0.8 to 1.5 eV too narrow, and can close."], "caution": "Some of these results are doubtful; see the notes after them.", "structure": {"cell": {"a": 7.996, "b": 9.211, "c": 11.367, "alpha": 112.49, "beta": 98.25, "gamma": 101.56}, "sites": [["Ag", "2i", 0.0114, 0.1968, 0.076], ["Ag", "2i", 0.1231, 0.5983, 0.1341], ["Ag", "2i", 0.1678, 0.7192, 0.4202], ["Ag", "2i", 0.1539, 0.4058, 0.4205], ["Ag", "2i", 0.2131, 0.1654, 0.5626], ["Ag", "2i", 0.3208, 0.3695, 0.9295], ["Ag", "2i", 0.3049, 0.0693, 0.0606], ["Ag", "2i", 0.3836, 0.7673, 0.0431], ["Ag", "2i", 0.4269, 0.8691, 0.3282], ["Ag", "2i", 0.4297, 0.267, 0.4076], ["Si", "2i", 0.0716, 0.966, 0.2499], ["Si", "2i", 0.2159, 0.577, 0.7451], ["Si", "2i", 0.2637, 0.9106, 0.7344], ["Si", "2i", 0.4464, 0.5118, 0.2511], ["O", "2i", 0.0158, 0.791, 0.1226], ["O", "2i", 0.1093, -0.005, 0.7082], ["O", "2i", 0.1154, 0.4093, 0.6166], ["O", "2i", 0.1572, 0.7287, 0.7216], ["O", "2i", 0.1691, 0.5797, 0.8793], ["O", "2i", 0.1768, 0.1185, 0.2231], ["O", "2i", 0.1893, 0.9588, 0.376], ["O", "2i", 0.2745, 0.4215, 0.1271], ["O", "2i", 0.3675, 0.8872, 0.6208], ["O", "2i", 0.3894, 0.5578, 0.3892], ["O", "2i", 0.3914, 0.0143, 0.8809], ["O", "2i", 0.4311, 0.6176, 0.7606], ["O", "2i", 0.4318, 0.3268, 0.7556]], "relaxed_in": "r²SCAN", "starting_structure": "a measured one from the Crystallography Open Database"}, "values": {"host_band_gap_eV": 1.63, "p_type_limit_above_valence_band_eV": null, "n_type_limit_below_conduction_band_eV": 0.18, "growth_for_these_limits": "the one that needs the least gas"}, "ground_state": {"method": "r²SCAN", "program": "our DFT code", "energy_above_hull_meV_per_atom": 23, "magnetic_order": "none"}, "notes_on_the_results": {"notes": ["The limits are from vacancies of Ag, Si and O; the vacancy of a whole Si₄O₁₃ ion; interstitial Ag, Si and O; the antisites O on Ag, O on Si, Ag on O, Si on O and Si on Ag. Of the sites of Ag, Si and O, only three each were calculated. Net charges are in brackets, with any spin. With its electrons paired, each is taken at its usual charges, or, if it has none, at growing charges of both signs, up to one that is too great for it, and beyond 4 only as far as its ions' full charges lead. Unpaired electrons are tried where one of those states has a level for them. A listed state needn't be the defect's stable one anywhere in the gap, and at a high charge may include carriers that the host traps beside it. No molecular ion was calculated as an interstitial. The supercell has 108 atoms, and its images lie 10.9 Å apart. There, at one mean-value k-point, away from Γ, VASP relaxed 157 defect structures with PBEsol, and then, with r²SCAN, each defect's best at each charge that it held. A relaxation stops, often at its first step in the second functional, once it is predicted to gain under 4 meV more in the first or 8 meV in the second, and that gain is counted. One that runs out of steps may have up to 50 meV left. The size correction (after Kumagai and Oba) uses a static permittivity of 9.8 to 15.2 by axis.", "Aligned by the mean electrostatic potential, HSE06's valence-band top lies 0.77 eV below r²SCAN's, and its conduction-band bottom 0.21 eV above r²SCAN's, whose gap is 0.65 eV with the supercell's settings. The chemical potentials are bounded by the crystal's competing phases, calculated in our DFT code with r²SCAN at 0 K, and by O₂ at 1000 K and 1 bar, with free energies from CODATA and the NIST-JANAF tables. Any lower form of its own formula is ignored. These energies put the crystal 23 meV per atom above its competing phases of other formulas, which is within the functional's error, so it is taken as level with them, which narrows the chemical potentials' range or fixes them.", "p-type limit: not settled, since the whole cell rearranged around one form of Si on Ag (3+), which might pin first. The structures that did settle put it at −0.03 eV or more, counted from the valence-band top into the gap. Only with the Fermi level at that value would interstitial Ag (+) cost nothing. This is with chemical potentials, counted from the elements at 0 K, of −0.03 eV for Ag, −8.23 eV for Si and −0.42 eV for O, in equilibrium with solid SiO₂ from the Materials Project, solid Ag₄SiO₄ from the Materials Project and solid Ag₃O from the Materials Project. By these energies the crystal can't form from O₂ at 1000 K and 1 bar (−1.10 eV for O), so the growth that needs the least of that gas is taken, whether or not it is the best. For p-type doping it is usually the worst.", "In that growth, with the Fermi level at the valence-band top, the formation energies, in the order in which the donors would pin it, are 0.03 eV for interstitial Ag (+), 2.84 eV for Si on Ag (3+), 3.88 eV for Si on Ag (2+, spin 1/2), 4.21 eV for O on Si (2+), 2.50 eV for Ag on O (+), 3.04 eV for O on Ag (+, spin 1), 4.74 eV for Si on Ag (+) and 9.76 eV for Si on O (2+). For the Si₄O₁₃ vacancy (10+), interstitial Si (4+), a lower form of Si on O (2+), a lower form of Si on Ag (+) and a lower form of Si on Ag (2+, spin 1/2) there is only a rough estimate from PBEsol, by which each would pin the Fermi level later. Interstitial Ag (+) has 6 O at 2.27 to 2.73 Å, 1 Si at 2.68 Å and 2 Ag at 2.74 Å, and one Ag atom has moved 0.7 Å away from it.", "n-type limit: 0.18 eV, counted from the conduction-band bottom into the gap. With the Fermi level there, the Ag vacancy (−) costs nothing. By HSE06's edges that is too near the edge to tell whether n-type doping is hindered. This is in the same growth.", "In that growth, with the Fermi level at the conduction-band bottom, the formation energies, in the order in which the acceptors would pin it, are −0.18 eV for the Ag vacancy (−), 2.47 eV for the Si vacancy (4−), 1.90 eV for the Si vacancy (3−, spin 1/2), 1.29 eV for interstitial O (2−), 1.54 eV for O on Ag (2−, spin 1/2), 2.50 eV for O on Ag (3−), 4.63 eV for O on Si (4−), 3.65 eV for O on Si (3−, spin 1/2), 1.25 eV for interstitial O (−, spin 1/2), 2.90 eV for O on Si (2−), 1.54 eV for O on Ag (−), 2.64 eV for O on Si (−, spin 1/2), 11.81 eV for Si on O (2−) and 11.52 eV for Si on O (−, spin 1/2). Where a defect costs more at a greater charge, by these energies it never takes that charge with the Fermi level in the gap. For a lower form of O on Si (4−), O on Si (6−) and Ag on O (−) there is only a rough estimate from PBEsol, by which each would pin the Fermi level later. Around the Ag vacancy (−), one Ag atom nearby moves 2.3 Å, to lie between two empty sites, and then has 2 O at 2.13 to 2.16 Å.", "The O vacancy (2+), the O vacancy (+), O on Ag (3+), O on Ag (2+), O on Si (4+), O on Si (+), O on Si (3+), Ag on O (3+), Ag on O (2+), Si on O (4+) and Si on O (3+) are left out, since each doesn't hold that charge here, and takes electrons from the valence band or from distant atoms. Ag on O (3−), Ag on O (2−), Si on O (4−) and Si on O (3−) are left out, since each doesn't hold that charge here, and gives electrons to the conduction band or to distant atoms. Whether a defect holds a charge was tested only in PBEsol or r²SCAN, so a state that is left out might be held with the Fermi level between r²SCAN's band edge and HSE06's. The n-type limit lies beyond r²SCAN's own band edge, so such a state could pin the Fermi level sooner. A hole or an electron in a wide orbital that is made of a band's own states is taken to move with that band's edge from r²SCAN to HSE06. The formation energies above include that change, which is 1.54 eV for O on Ag (+, spin 1), 1.54 eV for O on Si (2+), 0.42 eV for O on Ag (3−), 0.42 eV for O on Si (4−) and 0.21 eV for O on Si (3−, spin 1/2).", "The remaining notes are on the crystal's structure and ground state.", "The crystal's relaxation moved far from the starting structure."]}, "run_times": {"this_property": ["Our DFT code, r²SCAN single point (54 atoms, 18 k-points): 15 s on 16 vCPUs (AMD EPYC).", "Our DFT code, HSE06 single point with band energies (54 atoms, 12 k-points, bands at 1 k-point): 7.5 min on 32 vCPUs (AMD EPYC).", "Our DFT code, r²SCAN single point with band energies (54 atoms, 36 k-points, bands at 4 k-points): 28 s on 16 vCPUs (AMD EPYC).", "Our DFT code, r²SCAN DFPT Γ-point phonons, permittivity and Born charges with their ground state (54 atoms, 60 k-points, further k-points of its own for the field's response): 61 min on 16 vCPUs (AMD EPYC).", "pydefect, finite-size charge corrections, 182 runs: 2 to 4 s each on 4 vCPUs, summing to 6.5 min.", "Its runs, timed or not, include those on the perfect crystal, and any on an element, but not those behind its hull of competing phases."]}}